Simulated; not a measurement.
{"formula": "CuCrTiS4", "space_group": "P2/m", "property": "relaxed structure and formation energy", "method": {"name": "r²SCAN", "program": "dft", "known_error": "On magnetic metals in our tests, it missed measured formation enthalpies by 0.08 eV per atom and volumes by 2% on average. Its competing phases and elements may have used any of our builds. Put on one zero, their energies agreed within 0.13 meV per atom in nine of ten, but about one magnetic run in fifty ended in another state."}, "notes": ["A learned potential took the relaxation's first steps, and DFT finished it. No distortion of lower symmetry was looked for, except any that an order of spins or orbitals brings, so the crystal may be unstable against one.", "The hull is built from a list of measured and predicted phases of these elements, in the same method. Most of those were relaxed by a learned potential and then loosely by DFT, which in a few left the potential's cell as it was.", "In our tests the cohesive energies of 22 transition metals missed by 0.4 eV per atom on average, and a compound carries its elements' errors in proportion.", "A label such as Cu1 counts that element's sites, in the structure's order.", "The formation energy is relative to fcc Cu, antiferromagnetic bcc Cr, ω-Ti (lower in r²SCAN than its usual form) and orthorhombic S₈.", "r²SCAN can give a metal moments that are too large, or that the real one lacks, and can choose the wrong order."], "caution": "Some of these results are doubtful; see the notes after them.", "values": {"formation_energy_eV_per_atom": -1.07, "energy_above_hull_meV_per_atom": 81, "cohesive_energy_eV_per_atom": 4.48, "band_gap_eV": 0.0, "states_at_fermi_level_per_eV_per_atom": 0.019, "unenhanced_sommerfeld_coefficient_mJ_per_K2_per_mol_of_atoms": 0.04, "density_g_per_cm3": 4.11, "volume_Å3_per_atom": 16.85, "magnetic_order": "antiferromagnetic", "kind_of_order_is_decided_in_this_method": true, "net_moment_μB_per_formula_unit": 0.0, "dimensions_of_bonding": 3, "is_polar": false, "nearest_neighbours_Å": {"Ti–S": 2.37, "Cu–S": 2.39, "Cr–S": 2.4}, "neighbours": {"Cu1": "6 S (2 at 2.39 and 4 at 2.52 Å) and 2 Cr at 2.94 Å [CuS₆ octahedron, angles 86 to 94°]", "Cu2": "6 S (2 at 2.43 and 4 at 2.51 Å) and 2 Ti at 2.94 Å [CuS₆ octahedron, angles 87 to 93°]", "Cr": "6 S at 2.40 to 2.43 Å and 1 Cu at 2.94 Å [CrS₆ octahedron, angles 87 to 93°]", "Ti": "6 S (1 at 2.37, 2 at 2.40 and 3 at 2.49 Å) and 1 Cu at 2.94 Å [TiS₆ octahedron, angles 84 to 95°]", "S1": "1 Cu at 2.39 Å, 2 Ti at 2.40 Å and 1 Cr at 2.43 Å", "S2": "1 Cr at 2.41 Å, 2 Ti at 2.49 Å and 2 Cu at 2.51 Å", "S3": "2 Cr at 2.42 Å, 1 Ti at 2.49 Å and 2 Cu at 2.52 Å", "S4": "1 Ti at 2.37 Å, 2 Cr at 2.40 Å and 1 Cu at 2.43 Å"}, "shortest_distances_of_other_pairs_Å": {"Cr–Ti": 3.27, "Cu–Cu": 3.46, "Cr–Cr": 3.46, "Ti–Ti": 3.46}, "lowest_mixture_of_other_formulas": [{"formula": "Cu2CrTi3S8", "space_group": "R-3m", "share_of_atoms": 0.5, "formation_energy_eV_per_atom": -1.253, "structure_is_by_analogy": true}, {"formula": "Cu2Cr3TiS8", "space_group": "R-3m", "share_of_atoms": 0.5, "formation_energy_eV_per_atom": -1.019, "structure_is_by_analogy": true}], "energy_above_that_mixture_meV_per_atom": 66}, "measured": ["Measured on CuCrTiS4 (spinel, Fd-3m): density 3.93 g/cm³ (X-ray density)."], "structure": {"cell": {"a": 5.94, "b": 3.458, "c": 11.481, "beta": 89.92}, "sites": [["Cu", "1a", 0, 0, 0], ["Cu", "1h", 0.5, 0.5, 0.5], ["Cr", "2m", 0.0102, 0, 0.744], ["Ti", "2n", 0.4769, 0.5, 0.7554], ["S", "2m", 0.3274, 0, 0.878], ["S", "2m", 0.3344, 0, 0.3665], ["S", "2n", 0.1602, 0.5, 0.1369], ["S", "2n", 0.1691, 0.5, 0.6249]], "relaxed_in": "r²SCAN", "before_relaxation": {"source": "a calculated one from the Materials Project", "space_group": "P2/m", "cell": {"a": 5.915, "b": 3.446, "c": 11.512, "beta": 90.75}, "sites": [["Cu", "1a", 0, 0, 0], ["Cu", "1h", 0.5, 0.5, 0.5], ["Cr", "2m", 0.0195, 0, 0.7435], ["Ti", "2n", 0.4693, 0.5, 0.7553], ["S", "2m", 0.3308, 0, 0.8814], ["S", "2m", 0.3339, 0, 0.3645], ["S", "2n", 0.1544, 0.5, 0.1399], ["S", "2n", 0.1648, 0.5, 0.6223]]}}, "notes_on_the_results": {"notes": ["The states at the Fermi level are averaged over about 0.1 eV. The mesh of k-points doesn't resolve so few, so they and the Sommerfeld coefficient are only rough.", "Through its 6 S, Cu1 shares faces with 2 Cr, edges with 2 Cu, and corners with 4 Cr and 8 Ti. Through its 6 S, Cu2 shares faces with 2 Ti, edges with 2 Cu, and corners with 8 Cr and 4 Ti. Through its 6 S, Cr shares a face with 1 Cu, edges with 2 Cr and 4 Ti, and corners with 6 Cu. Through its 6 S, Ti shares a face with 1 Cu, edges with 4 Cr and 2 Ti, and corners with 6 Cu.", "The crystal lies 81 meV per atom above another structure of this formula, one from the Materials Project in space group Imma. That structure has a formation energy of −1.151 eV per atom and 17.5 Å³ per atom, and is listed with 14 atoms in its primitive cell. On its own mesh of k-points, that structure's gap is zero in r²SCAN (a full calculation may find another magnetic order, and a gap that differs by about 1 eV).", "Any gap is under 0.05 eV, as the valence and conduction bands touch or nearly do.", "Its bands, in r²SCAN, touch or overlap only slightly, and that functional can close a real gap."]}, "run_times": {"relaxation_and_ground_state": ["The learned potential PET-OMat, first guess at the structure, which DFT may not use (14 atoms): 10 s on 4 vCPUs (AMD EPYC).", "r²SCAN single point (14 atoms, 40 k-points, spin-polarised): 18 s on 4 vCPUs (AMD EPYC).", "r²SCAN single point, 22 runs: from 8 s (14 atoms, 192 k-points, light settings) to 68 s (28 atoms, 224 k-points, spin-polarised) on 16 vCPUs, summing to 10 min.", "r²SCAN relaxation (14 atoms, 180 k-points, spin-polarised, 7 steps): 31 s on 16 vCPUs (AMD EPYC).", "r²SCAN single point with band energies, 3 runs (28 atoms, 224 k-points, spin-polarised): from 35 s (bands at 16 k-points) to 1.8 min (bands at 159 k-points) on 16 vCPUs (AMD EPYC), summing to 3.1 min.", "Together these used 3.7 vCPU-hours."]}}